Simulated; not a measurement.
{"formula": "TlPF6", "space_group": "R-3m", "property": "spin–orbit splittings at the band edges", "method": {"name": "r²SCAN with spin–orbit coupling", "program": "dft", "known_error": "In our tests on 11 semiconductors with no atom heavier than tellurium, r²SCAN's split-off energies were typically 5% under the measured ones (in Carrier and Wei, arXiv:cond-mat/0403409), while its gaps are usually too narrow, and its spin splittings have had only one test against measurement (Sakano et al., arXiv:1205.3005)."}, "notes": ["The bands, and so the gap, were made self-consistent with spin–orbit coupling, with no atom moved.", "The crystal has an inversion, which with time reversal keeps every level twofold, so no band's spins are split.", "Coordinates of k are in the reciprocal axes of the conventional cell.", "The remaining notes are on the crystal's structure and ground state.", "Without spin–orbit coupling, the gap in r²SCAN of a halide of Tl or Pb is typically about 10% too narrow.", "With spin–orbit coupling a gap in r²SCAN is usually too narrow, so it needn't be nearer the real one than the gap without."], "structure": {"cell": {"a": 5.356, "c": 14.43}, "sites": [["Tl", "3a", 0, 0, 0], ["P", "3b", 0, 0, 0.5], ["F", "18h", 0.1425, 0.8575, 0.4353]], "relaxed_in": "r²SCAN", "starting_structure": "a calculated one from the Materials Project"}, "values": {"r²SCAN_gap_without_the_coupling_eV": 6.4, "r²SCAN_gap_with_the_coupling_eV": 6.03, "valence_top_at": "zone-boundary point k = (0.5, 0, 0.5)", "conduction_bottom_at": "zone-boundary point k = (0, 0, 1.5)", "valence_spin_splitting_meV": 0, "valence_spin_splitting_coefficient_α_eV_Å": 0, "conduction_spin_splitting_meV": 0, "conduction_spin_splitting_coefficient_α_eV_Å": 0}, "ground_state": {"method": "r²SCAN", "program": "dft", "energy_above_hull_meV_per_atom": 0, "magnetic_order": "none"}, "notes_on_the_results": {"notes": ["Without the coupling, neither edge is a threefold level that lies clear of the other bands, so no split-off energy is given."]}, "run_times": {"this_property": ["r²SCAN+SOC single point with band energies (8 atoms, 108 k-points, with a search for the band edges over many further k-points): 4 s on 16 vCPUs (AMD EPYC)."]}}